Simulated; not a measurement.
{"formula": "Sc8AsP3Te3", "space_group": "R-3m", "property": "relaxed structure and formation energy", "method": {"name": "r²SCAN", "program": "dft", "known_error": "On compounds other than oxides and halides in our tests, it missed measured formation enthalpies by 0.06 eV per atom and volumes by 1.6% on average. Its competing phases and elements may have used any of our builds. Put on one zero, their energies agreed within 0.13 meV per atom in nine of ten, but about one magnetic run in fifty ended in another state."}, "notes": ["A learned potential took the relaxation's first steps, and DFT finished it. No distortion of lower symmetry was looked for, except any that an order of spins or orbitals brings, so the crystal may be unstable against one.", "The values with spin–orbit coupling rest on a further run, with no atom moved. All the others leave it out.", "The hull is built from a list of measured and predicted phases of these elements, in the same method. Most of those were relaxed by a learned potential and then loosely by DFT, which in a few left the potential's cell as it was.", "In our tests the cohesive energies of 22 transition metals missed by 0.4 eV per atom on average, and a compound carries its elements' errors in proportion.", "The states at the Fermi level are averaged over about 0.1 eV.", "A label such as Sc1 counts that element's sites, in the structure's order.", "The formation energy is relative to hcp Sc (ferromagnetic in r²SCAN, unlike the real metal; the moments lower that metal by about 40 meV per Sc atom), black As (not its usual form), black P (measured enthalpies usually start from red P or else from white P, which lies higher) and trigonal Te.", "Our list of phases has no other structure of this formula, so none was compared."], "structure": {"cell": {"a": 7.743, "c": 19.757}, "sites": [["Sc", "6c", 0, 0, 0.2656], ["Sc", "18h", 0.1621, 0.8379, 0.5953], ["As", "3a", 0, 0, 0], ["P", "9e", 0.5, 0, 0], ["Te", "9d", 0.5, 0, 0.5]], "relaxed_in": "r²SCAN", "before_relaxation": {"source": "a calculated one from the Alexandria database", "space_group": "R-3m", "cell": {"a": 7.738, "c": 19.81}, "sites": [["Sc", "6c", 0, 0, 0.2658], ["Sc", "18h", 0.1617, 0.8383, 0.5953], ["As", "3a", 0, 0, 0], ["P", "9e", 0.5, 0, 0], ["Te", "9d", 0.5, 0, 0.5]]}}, "values": {"formation_energy_eV_per_atom": -1.431, "energy_above_hull_meV_per_atom": 82, "cohesive_energy_eV_per_atom": 4.9, "band_gap_eV": 0.0, "states_at_fermi_level_per_eV_per_atom": 0.5, "unenhanced_sommerfeld_coefficient_mJ_per_K2_per_mol_of_atoms": 1.18, "density_g_per_cm3": 4.42, "volume_Å3_per_atom": 22.8, "magnetic_order": "none", "formation_energy_with_spin_orbit_eV_per_atom": -1.428, "band_gap_with_spin_orbit_eV": 0.0, "states_at_fermi_level_with_spin_orbit_per_eV_per_atom": 0.5, "dimensions_of_bonding": 3, "is_polar": false, "nearest_neighbours_Å": {"Sc–P": 2.6, "Sc–As": 2.69, "Sc–Te": 2.95}, "neighbours": {"Sc1": "3 P at 2.60 Å, 3 Te at 2.97 Å and 3 Sc at 3.50 Å [ScP₃Te₃ octahedron, angles 81 to 96°]", "Sc2": "2 P at 2.62 Å, 1 As at 2.69 Å, 2 Te at 2.95 Å and 3 Sc (1 at 3.50 and 2 at 3.64 Å) [ScP₂AsTe₂ square pyramid]", "As": "6 Sc at 2.69 Å", "P": "6 Sc (2 at 2.60 and 4 at 2.62 Å)", "Te": "6 Sc (4 at 2.95 and 2 at 2.97 Å)"}, "lowest_mixture_of_other_formulas": [{"formula": "Sc2PTe", "space_group": "P6_3/mmc", "share_of_atoms": 0.8, "formation_energy_eV_per_atom": -1.615, "structure_is_by_analogy": true}, {"formula": "Sc7As3", "space_group": "I4/mcm", "share_of_atoms": 0.111, "formation_energy_eV_per_atom": -0.996, "structure_is_from": "the Materials Project"}, {"formula": "Sc5As3", "space_group": "Pnma", "share_of_atoms": 0.089, "formation_energy_eV_per_atom": -1.244, "structure_is_from": "the Materials Project"}], "energy_above_that_mixture_meV_per_atom": 82}, "notes_on_the_results": {"notes": ["Through its 3 P and 3 Te, Sc1 shares edges with 12 Sc, and corners with 6 Sc (Sc–P/Te–Sc 180°). Through its 1 As, 2 P and 2 Te, Sc2 shares edges with 8 Sc, and corners with 9 Sc (Sc–P/Te/As–Sc 92 to 180°).", "No lower state came from starting with parallel or opposed spins."]}, "run_times": {"relaxation_and_ground_state": ["The learned potential PET-MAD, first guess at the structure, which DFT may not use (15 atoms): 15 s on 4 vCPUs (AMD EPYC).", "r²SCAN single point, 8 runs (15 atoms): from 12 s (100 k-points, light settings) to 67 s (100 k-points, spin-polarised, light settings) on 4 vCPUs (Intel Xeon), summing to 4.8 min.", "r²SCAN single point, 3 runs: from 9 s (30 atoms, 50 k-points, spin-polarised, light settings) to 15 s (15 atoms, 320 k-points) on 16 vCPUs, summing to 35 s.", "r²SCAN relaxation (15 atoms, 5×5×5 k-mesh, 6 steps): 11 s on 16 vCPUs (AMD EPYC).", "r²SCAN single point with band energies (15 atoms, 5×5×5 k-mesh, bands at 90 k-points): 13 s on 16 vCPUs (AMD EPYC).", "r²SCAN single point with density of states (15 atoms, 4×4×4 k-mesh, 8×8×8 k-mesh for the density of states): 15 s on 16 vCPUs (Intel Xeon).", "r²SCAN+SOC single point with density of states (15 atoms, 4×4×4 k-mesh, 8×8×8 k-mesh for the density of states): 21 s on 16 vCPUs (AMD EPYC).", "Together these used 45 vCPU-minutes."]}}